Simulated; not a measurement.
{"material": "amorphous SiO₂/largely crystalline HfO₂ with an oxide layer of 75% Nd and 25% Dy", "family": "dipole layers between amorphous silica and largely crystalline hafnia", "design": {"dopant": "Dy", "codopant": "Nd", "share": 75}, "added_cations_1e14_per_cm2": {"Dy": 1.81, "Nd": 5.44}, "method": "Learned potentials made this structure. NEP89 quenched the two films, and PET-MAD relaxed them, and then, with every mass set to 25 u, melted the middle of the stack at 5000 K, held it at 3200 K for 4.5 ps, cooled it to 1400 K in 9 ps and then to 100 K, and relaxed it. r²SCAN in our DFT code at 500 eV (PAW, Γ point, dipole correction) then relaxed it for up to 12 steps, towards 0.12 eV/Å. Atoms tagged 0 stayed where the potentials put them, and those tagged 2 moved as one body. The undoped stacks' and crystalline oxides' values were calculated beforehand in our DFT code, with the same PAW files. A threshold shift is the vacuum step of a blank, which is the same stack with a layer of HfO₂, less this stack's. The learned potential is poor for open 4f shells, so it melted Y in place of Dy, and only the DFT relaxation tells the two apart. There Dy is trivalent, with its 4f electrons held in the core, so their levels are left out of the gap. The learned potential is poor for open 4f shells, so it melted La in place of Nd, and only the DFT relaxation tells the two apart. There Nd is trivalent, with its 4f electrons held in the core, so their levels are left out of the gap.", "check_against_measurements": "This method missed its check: for six elements, differences between mean shifts were 0.32 V off, where 0.25 was allowed and predicting no change gives 0.44. That supports a large change's direction, and not its size. The other quantities are unchecked. Measured with Dy alone, in other stacks: about −0.25 V from a 1 nm cap, of which an unknown share reached the interface (Van Elshocht et al., Journal of Vacuum Science and Technology B 27, 209, 2009). No measured shift was compared for Nd.", "limits": "There is no silicon channel, gate metal or fixed charge, and the layer was put at the interface by hand. The potentials have no explicit long-range electrostatics. PET-MAD's energies favour large dipoles more than r²SCAN's do, so it probably exaggerates differences between layers. The slab's free faces can set its gap. The melt's height is fixed by an assumed volume for each oxide, which the added thickness mostly repeats.", "note": "This is one small glass. Its step scatters from glass to glass by 0.6 to 1.2 V, depending on the layer, so only the mean of many is a prediction. A state's shares are as our DFT code divides it among the atoms, and another division would give other shares.", "caution": "Some of these results are doubtful; see the notes after them.", "zero_of_the_shifts": "The blank only adds HfO₂ to HfO₂, which should shift nothing, yet its vacuum step lies 0.26 ± 0.05 V from that of the stack with no layer, for an unknown cause. So the zero of these shifts is unsure by about that much, and those from the blank were mostly more negative than the measured ones.", "threshold_shift_of_all_cells_V": {"mean": -0.584, "standard_error": 0.072, "cells": 128, "mean_from_the_stack_with_no_layer": -0.319}, "r2SCAN": {"vacuum_step_hafnia_less_silica_eV": 0.057, "slab_gap_eV": 3.749, "highest_filled_state_shares": {"Si": 0.01, "O": 0.94, "Hf": 0.03, "Dy": 0.0, "Nd": 0.01}, "lowest_empty_state_shares": {"Si": 0.26, "O": 0.66, "Hf": 0.0, "Dy": 0.0, "Nd": 0.07}, "threshold_shift_V": -2.032, "largest_force_left_eV_per_angstrom": 0.104, "dopants": {"Dy": {"effective_coordination_number": 5.12, "oxygen_bond_angstrom": 2.271, "share_of_its_oxygens_on_Si": 0.2, "share_of_its_oxygens_on_Hf": 0.7}, "Nd": {"effective_coordination_number": 5.5, "oxygen_bond_angstrom": 2.391, "share_of_its_oxygens_on_Si": 0.42, "share_of_its_oxygens_on_Hf": 0.54}}, "Si_O_Si_bridges": 42, "oxygens_on_one_Si": 12, "O_O_bonds": 0}, "structure_from_the_learned_potentials": {"cell_angstrom": [10.5, 10.5, 30.0], "elements": "Si Si O O O Si O Si Si O O Si O O Si O O O O O O Si O O Si Si Si Si O O O Si O O O O Si O Si O O O O O Si O O O Si O O Si O Si O O Si O O O Si O Si O O O O O Si O Si O O O O Hf O Hf O Hf O O Hf O Hf Hf O O Hf O O O Hf O Hf O Hf O O O Hf O Hf O Hf Hf O Hf O O O O O O O O O O O O Hf O O O O Hf Hf O O Hf O O O Hf Hf Hf O Hf O O Hf O O O Dy Nd Nd O Dy O O O Nd O O Nd O O O O Nd Nd O O", "tags": "01101100010001111011011010111101100111011111110010010011101000001100010021211111222212222112121221111122111221211121212122121212122221222111221111111111111111111111", "positions_angstrom": [[5.265, 9.789, 6.549], [7.522, 5.786, 9.606], [2.588, 4.504, 13.636], [4.364, 3.748, 6.954], [8.667, 5.438, 10.685], [1.103, 4.844, 13.25], [2.082, 4.79, 7.604], [4.171, 7.804, 8.562], [0.012, 1.104, 7.276], [1.561, 8.523, 13.444], [4.382, 6.175, 8.282], [0.307, 8.926, 6.284], [2.952, 1.602, 7.759], [7.241, 2.426, 15.32], [9.521, 9.038, 11.585], [6.864, 5.077, 15.647], [7.046, 10.096, 15.056], [5.263, 8.869, 7.926], [9.602, 3.153, 11.437], [9.794, 8.516, 14.862], [6.665, 4.502, 9.075], [5.127, 6.916, 11.23], [1.778, 2.928, 9.489], [0.81, 10.486, 6.388], [1.336, 10.121, 13.14], [8.231, 9.89, 6.521], [0.172, 7.712, 13.76], [7.772, 5.328, 16.998], [3.765, 2.719, 11.968], [2.768, 0.332, 12.782], [0.596, 0.721, 8.774], [6.926, 3.812, 14.598], [9.06, 1.513, 13.472], [3.448, 6.298, 5.913], [4.139, 8.991, 5.623], [8.153, 9.747, 12.045], [3.67, 1.122, 11.656], [7.602, 1.816, 9.764], [2.056, 1.378, 9.092], [4.605, 5.394, 11.592], [9.283, 8.568, 10.033], [0.557, 6.18, 14.16], [6.502, 6.842, 10.297], [5.428, 3.874, 13.778], [10.022, 4.54, 10.704], [5.12, 0.429, 11.719], [1.498, 8.148, 5.493], [10.365, 4.466, 9.081], [9.3, 3.022, 13.05], [6.758, 9.815, 5.863], [2.825, 8.132, 7.704], [6.54, 3.014, 9.776], [8.307, 6.558, 8.374], [2.994, 7.885, 6.096], [4.181, 7.852, 10.174], [2.923, 0.709, 10.257], [4.909, 3.896, 12.198], [8.932, 0.849, 6.913], [0.271, 10.077, 11.871], [9.318, 9.075, 5.595], [3.603, 5.219, 7.174], [0.397, 2.699, 7.166], [4.455, 2.186, 7.56], [5.073, 0.924, 6.724], [6.149, 3.326, 11.314], [0.698, 5.155, 11.666], [5.297, 2.321, 8.96], [10.45, 8.149, 7.703], [1.056, 3.74, 8.274], [5.372, 7.827, 12.488], [9.045, 8.014, 8.532], [8.076, 9.159, 7.954], [2.039, 5.666, 24.447], [5.552, 9.766, 20.808], [9.035, 5.666, 24.444], [7.108, 0.6, 20.215], [9.163, 0.456, 16.603], [3.724, 5.786, 20.378], [3.709, 4.377, 18.922], [5.468, 3.244, 18.961], [9.028, 2.857, 24.503], [2.034, 0.416, 24.453], [0.286, 1.708, 24.081], [0.29, 0.454, 22.497], [8.971, 10.468, 14.708], [9.042, 9.545, 22.984], [9.04, 0.417, 24.455], [0.285, 3.18, 22.695], [3.787, 6.956, 24.079], [3.616, 8.742, 15.403], [3.612, 7.145, 18.797], [5.537, 8.106, 24.506], [7.171, 5.869, 20.344], [5.533, 0.416, 24.44], [1.927, 8.37, 19.254], [7.295, 0.449, 22.497], [2.038, 4.294, 22.976], [0.801, 4.708, 18.633], [2.837, 5.546, 16.279], [10.458, 2.247, 19.481], [3.687, 7.265, 16.701], [7.516, 7.645, 19.527], [9.032, 4.291, 22.977], [7.273, 5.702, 22.497], [0.39, 5.693, 20.345], [3.817, 0.581, 20.303], [5.318, 3.111, 16.992], [5.53, 4.296, 22.98], [2.039, 2.858, 24.504], [7.367, 2.054, 18.717], [2.037, 8.108, 24.505], [0.665, 10.001, 18.676], [2.026, 6.947, 20.714], [3.702, 9.647, 18.807], [7.292, 8.426, 22.694], [8.989, 10.243, 20.596], [5.532, 5.664, 24.458], [2.037, 9.703, 20.868], [3.775, 0.447, 22.492], [0.069, 7.287, 19.102], [5.538, 9.538, 22.976], [5.53, 2.856, 24.504], [2.004, 4.414, 20.869], [3.788, 8.423, 22.686], [1.814, 8.061, 17.175], [3.782, 1.707, 24.073], [2.051, 3.066, 19.061], [3.784, 3.17, 22.678], [5.604, 4.489, 20.755], [7.286, 6.956, 24.081], [0.29, 8.426, 22.684], [0.292, 5.704, 22.492], [7.28, 3.176, 22.685], [0.406, 0.557, 20.383], [0.29, 6.96, 24.075], [2.039, 9.544, 22.978], [3.791, 5.7, 22.495], [5.51, 8.372, 19.09], [5.498, 1.804, 20.513], [5.382, 6.971, 20.58], [7.283, 1.71, 24.075], [9.042, 8.106, 24.507], [4.215, 0.94, 15.608], [9.003, 4.988, 20.763], [6.228, 1.083, 16.645], [5.088, 9.575, 13.94], [2.28, 0.005, 16.512], [8.55, 6.755, 17.008], [9.56, 2.386, 17.56], [3.79, 1.852, 18.685], [0.122, 3.649, 13.794], [2.141, 1.706, 20.589], [0.44, 5.973, 16.771], [9.818, 7.667, 12.381], [0.787, 0.284, 14.501], [6.817, 10.292, 10.303], [9.06, 4.322, 16.856], [6.945, 5.0, 18.426], [6.754, 10.021, 18.506], [5.576, 7.705, 17.227], [3.472, 3.411, 15.603], [8.91, 8.795, 18.079], [8.057, 4.011, 13.444], [1.508, 2.428, 17.143]]}, "structure_after_r2SCAN": {"cell_angstrom": [10.5, 10.5, 30.0], "elements": "Si Si O O O Si O Si Si O O Si O O Si O O O O O O Si O O Si Si Si Si O O O Si O O O O Si O Si O O O O O Si O O O Si O O Si O Si O O Si O O O Si O Si O O O O O Si O Si O O O O Hf O Hf O Hf O O Hf O Hf Hf O O Hf O O O Hf O Hf O Hf O O O Hf O Hf O Hf Hf O Hf O O O O O O O O O O O O Hf O O O O Hf Hf O O Hf O O O Hf Hf Hf O Hf O O Hf O O O Dy Nd Nd O Dy O O O Nd O O Nd O O O O Nd Nd O O", "tags": "01101100010001111011011010111101100111011111110010010011101000001100010021211111222212222112121221111122111221211121212122121212122221222111221111111111111111111111", "positions_angstrom": [[5.265, 9.789, 6.549], [7.512, 5.789, 9.609], [2.623, 4.42, 13.455], [4.364, 3.748, 6.954], [8.658, 5.445, 10.681], [1.123, 4.773, 13.159], [2.082, 4.79, 7.604], [4.171, 7.804, 8.562], [0.012, 1.104, 7.276], [1.612, 8.431, 13.306], [4.382, 6.175, 8.282], [0.307, 8.926, 6.284], [2.952, 1.602, 7.759], [7.402, 2.585, 15.404], [9.636, 9.009, 11.531], [6.79, 5.236, 15.422], [6.92, 10.212, 14.784], [5.263, 8.869, 7.926], [9.566, 3.132, 11.37], [9.755, 8.437, 14.602], [6.665, 4.502, 9.075], [5.115, 6.888, 11.224], [1.782, 2.925, 9.486], [0.81, 10.486, 6.388], [1.413, 10.04, 13.062], [8.231, 9.89, 6.521], [0.218, 7.629, 13.589], [7.657, 5.531, 16.784], [3.815, 2.634, 11.874], [2.864, 0.226, 12.706], [0.596, 0.721, 8.774], [6.923, 3.866, 14.545], [9.017, 1.51, 13.397], [3.448, 6.298, 5.913], [4.139, 8.991, 5.623], [8.311, 9.705, 12.13], [3.734, 1.044, 11.572], [7.634, 1.814, 9.687], [2.056, 1.378, 9.092], [4.634, 5.341, 11.546], [9.229, 8.662, 9.994], [0.564, 6.11, 14.046], [6.493, 6.851, 10.286], [5.43, 3.763, 13.73], [10.0, 4.529, 10.679], [5.184, 0.338, 11.61], [1.498, 8.148, 5.493], [10.365, 4.466, 9.081], [9.275, 3.015, 12.985], [6.758, 9.815, 5.863], [2.825, 8.132, 7.704], [6.556, 3.001, 9.751], [8.307, 6.558, 8.374], [2.994, 7.885, 6.096], [4.152, 7.814, 10.171], [2.94, 0.659, 10.204], [4.922, 3.837, 12.155], [8.932, 0.849, 6.913], [0.39, 10.04, 11.753], [9.318, 9.075, 5.595], [3.603, 5.219, 7.174], [0.397, 2.699, 7.166], [4.455, 2.186, 7.56], [5.073, 0.924, 6.724], [6.19, 3.279, 11.294], [0.715, 5.108, 11.593], [5.297, 2.321, 8.96], [10.45, 8.149, 7.703], [1.056, 3.74, 8.274], [5.338, 7.775, 12.498], [9.045, 8.014, 8.532], [8.076, 9.159, 7.954], [1.831, 5.76, 24.136], [5.338, 9.863, 20.497], [8.827, 5.76, 24.133], [6.906, 0.689, 19.917], [9.01, 0.374, 16.382], [3.523, 5.856, 20.077], [3.536, 4.447, 18.609], [5.3, 3.341, 18.672], [8.82, 2.95, 24.192], [1.826, 0.509, 24.142], [0.078, 1.801, 23.77], [0.082, 0.548, 22.187], [8.877, 10.369, 14.486], [8.834, 9.639, 22.673], [8.832, 0.511, 24.144], [0.077, 3.274, 22.384], [3.579, 7.05, 23.768], [3.45, 8.846, 15.232], [3.404, 7.228, 18.532], [5.328, 8.199, 24.196], [6.979, 5.976, 20.065], [5.324, 0.509, 24.129], [1.729, 8.437, 18.992], [7.087, 0.542, 22.186], [1.83, 4.387, 22.665], [0.679, 4.836, 18.337], [2.625, 5.589, 16.042], [10.281, 2.318, 19.054], [3.481, 7.297, 16.451], [7.313, 7.765, 19.294], [8.824, 4.385, 22.667], [7.065, 5.796, 22.186], [0.192, 5.77, 20.049], [3.622, 0.672, 19.992], [5.232, 3.215, 16.704], [5.322, 4.389, 22.669], [1.831, 2.952, 24.193], [7.218, 2.133, 18.436], [1.829, 8.202, 24.194], [0.486, 10.081, 18.388], [1.826, 7.024, 20.445], [3.493, 9.736, 18.483], [7.083, 8.52, 22.384], [8.794, 10.336, 20.242], [5.324, 5.757, 24.147], [1.842, 9.806, 20.563], [3.567, 0.54, 22.181], [-0.131, 7.382, 18.838], [5.33, 9.631, 22.665], [5.322, 2.95, 24.193], [1.807, 4.489, 20.564], [3.58, 8.516, 22.376], [1.618, 8.129, 16.912], [3.574, 1.8, 23.762], [1.851, 3.154, 18.72], [3.576, 3.264, 22.368], [5.41, 4.581, 20.45], [7.078, 7.049, 23.77], [0.082, 8.52, 22.374], [0.083, 5.797, 22.181], [7.072, 3.27, 22.374], [0.214, 0.678, 20.058], [0.082, 7.053, 23.764], [1.831, 9.638, 22.667], [3.583, 5.793, 22.184], [5.332, 8.442, 18.796], [5.304, 1.898, 20.203], [5.173, 7.053, 20.288], [7.074, 1.803, 23.764], [8.834, 8.2, 24.196], [4.147, 1.014, 15.384], [8.806, 5.065, 20.469], [6.116, 1.138, 16.417], [4.974, 9.574, 13.834], [2.244, 0.083, 16.385], [8.401, 6.969, 16.777], [9.261, 2.461, 17.154], [3.621, 1.92, 18.353], [0.126, 3.596, 13.71], [1.943, 1.805, 20.254], [0.262, 6.14, 16.564], [9.961, 7.569, 12.155], [0.804, 0.21, 14.379], [7.01, 10.315, 10.377], [8.961, 4.537, 16.685], [6.788, 5.136, 18.158], [6.567, 10.107, 18.205], [5.388, 7.709, 16.964], [3.322, 3.415, 15.485], [8.771, 8.933, 17.937], [8.046, 4.018, 13.365], [1.434, 2.497, 16.787]]}, "notes_on_the_results": {"known_limit": "Where our DFT code holds a lanthanide's 4f shell in the core, it uses pslibrary's PAW files with an added f projector. That projector was set by agreement with VASP, so a repeat in VASP isn't wholly independent. "}, "run_times": ["melt and quench of 2 cells with the learned potential PET-MAD, 64 runs (164 atoms): 2,217 to 6,336 s each on 4 vCPUs (AMD EPYC, Intel Xeon).", "r²SCAN relaxation in our DFT code, 128 runs (164 atoms): 153 to 1,060 s each on 16 vCPUs (AMD EPYC, Intel Xeon).", "HSE06 single point in our DFT code, 4 runs (164 atoms): 430 to 1,171 s each on 16 vCPUs (AMD EPYC, Intel Xeon)."]}